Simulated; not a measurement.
{"formula": "CoPS3", "space_group": "C2/m", "property": "sound speeds, the Debye temperature, and rough estimates of the thermal conductivity", "method": {"name": "Christoffel's equation for sound, starting from the crystal as relaxed in optB88-vdW", "program": "VASP 6.6.1", "run_in": "optB88-vdW", "by_quantity": ["Debye temperature, longitudinal speed of sound, transverse speed of sound: optB88-vdW, from the elastic constants"], "in_general": "The elastic constants, from strained cells in the ground state's own method, give the speeds and the Debye temperature. Cahill's model gives the conductivity of a glass, and Slack's formula a rough one for the crystal, with no scattering calculated and the anharmonicity guessed from Poisson's ratio. In our test on 51 measured crystals, with r²SCAN's elastic constants, Slack's was typically off by a factor of 2.6, either way. The ground state's own program gives the stresses. Our own scripts fit the elastic constants to them, and apply the published formulas.", "caveats": ["The ground state's runs didn't search the filling of the open d or f shell, so a state of lower energy, perhaps with a gap, may have been missed."]}, "values": {"longitudinal_sound_speed_of_a_polycrystal_in_km/s": 4.62, "shear_sound_speed_of_a_polycrystal_in_km/s": 2.56, "Debye_mean_of_the_sound_speeds_in_km/s": 2.4, "highest_sound_speed_in_any_direction_in_km/s": 6.72, "lowest_sound_speed_in_any_direction_in_km/s": 1.32, "acoustic_impedance_of_a_polycrystal_in_MRayl": 15.9, "Debye_temperature_from_the_elastic_constants_in_K": 274, "least_lattice_thermal_conductivity_at_300_K_by_Cahill's_model_in_W/(m_K)": 0.73, "lattice_thermal_conductivity_at_300_K_by_Slack's_formula_in_W/(m_K)": null}, "structure": {"cell": {"a": 5.803, "b": 10.038, "c": 6.445, "beta": 107.7}, "sites": [["Co", "4g", 0, 0.1669, 0], ["P", "4i", 0.4384, 0, 0.8209], ["S", "4i", 0.2215, 0, 0.2325], ["S", "8j", 0.2422, 0.1786, 0.7677]], "relaxed_in": "optB88-vdW", "starting_structure": "a calculated one from the Materials Project"}, "notes_on_the_results": {"notes": ["Sound, from the elastic constants by VASP's optB88-vdW: in a polycrystal 4.62 km/s lengthwise and 2.56 in shear, from a bulk modulus of 43.3 GPa, a shear modulus of 22.7 GPa and a density of 3.46 g/cm³. Its acoustic impedance is 15.9 MRayl.", "The three waves' speeds in km/s are 6.67, 3.93 and 1.56 along a; 6.72, 3.93 and 1.32 along b; 3.24, 2.30 and 1.87 along c. Over all directions they range from 1.32 to 6.72.", "Debye temperature: 274 K, from a mean speed of 2.40 km/s, which is over the single crystal's directions and weights the slowest waves most.", "Cahill's model gives 0.73 W/(m K) at 300 K for the conductivity that its lattice would have as a glass, which is roughly the least that it could have.", "In optB88-vdW it is a metal, whose electrons carry and scatter heat, so Slack's estimate is left out."]}, "run_times": {"this_calculation": ["The learned potential PET-OMat, finite-difference Hessian to precondition DFT's relaxation, 13 runs (20 atoms): 10 to 13 s each on 4 vCPUs (AMD EPYC), summing to 2.5 min.", "VASP, optB88-vdW relaxation in a fixed cell for the elastic constants, 13 runs (20 atoms, 540 k-points, spin-polarised): from 99 min (3 steps) to 7.2 h (5 steps) on 32 vCPUs, summing to 56 h.", "Together these used 1783 vCPU-hours."]}}